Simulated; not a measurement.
{"formula": "LiSrPO4", "space_group": "P6_1", "property": "band gap", "method": {"name": "HSE06, without phonons or spin–orbit coupling, but for the values that name the coupling", "program": "dft"}, "values": {"band_gap_eV": 7.06, "gap_type": "indirect", "valence_top_at": "M", "conduction_bottom_at": "Γ", "least_direct_gap_eV": 7.13, "least_direct_gap_at": "Γ", "band_gap_with_spin_orbit_eV": 7.06}, "structure": {"cell": {"a": 4.99, "c": 24.661}, "sites": [["Li", "6a", 0.2802, 0.6108, 0], ["Sr", "6a", 0.0013, 0.0116, 0.3905], ["P", "6a", 0.2918, 0.6801, 0.8005], ["O", "6a", 0.0269, 0.3389, 0.3055], ["O", "6a", 0.0949, 0.6003, 0.1776], ["O", "6a", 0.1032, 0.7499, 0.4742], ["O", "6a", 0.1911, 0.6155, 0.0771]], "relaxed_in": "r²SCAN", "starting_structure": "a calculated one from the Materials Cloud three-dimensional crystals database, as copied in the data set Massive Atomic Diversity"}, "ground_state": {"method": "r²SCAN", "program": "dft", "energy_above_hull_meV_per_atom": 13, "band_gap_eV": 5.92, "magnetic_order": "none"}, "notes_on_the_results": {"notes": ["Spin–orbit coupling doesn't change the gap in r²SCAN on this structure, and so is taken not to change HSE06's."], "on_the_method": {"known_error": "In our tests on 19 crystals other than halides to which it gave over 6 eV, HSE06 missed the measured gap, mostly an edge of absorption, by 0.65 eV on average, and was usually too narrow."}}, "run_times": {"this_property": ["HSE06 single point with band energies (42 atoms, 16 k-points, bands at 4 k-points): 70 s on 16 vCPUs (AMD EPYC).", "r²SCAN+SOC single point with band energies (42 atoms, 25 k-points, with a search for the band edges over many further k-points): 1.9 min on 16 vCPUs (AMD EPYC).", "Together these used 49 vCPU-minutes.", "Of these, the runs added for a study of the band edges with spin–orbit coupling (methods run: r²SCAN+SOC) used 30 vCPU-minutes.", "A calculation may also rest on runs that weren't added for it."]}}